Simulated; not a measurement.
{"formula": "Ca2Ni2Zn", "space_group": "C2/c", "property": "electric field gradients and quadrupole couplings", "method": {"name": "r²SCAN", "program": "our DFT code", "known_error": "In our tests on 74 crystals, 83 quadrupole couplings of various elements lay typically 10% from the measured ones, and within 25% four times in five, though small ones can be far off."}, "notes": ["The gradients are for atoms at rest. Vzz is the tensor's principal value of largest size. A coupling is the size of eQVzz/h, for the isotope's tabulated quadrupole moment Q (Stone, IAEA, INDC(NDS)-0833, 2021).", "The gradient at Ni is less sure than the known error says. In our repeats of gradients over 0.3 × 10²¹ V/m² that passed our other checks, our DFT code's and VASP's sizes differed by over a quarter at 17 of 48 sites of Ni and 12 of 44 of Ir, against 4% of all others."], "caution": "Some of these results are doubtful; see the notes after them.", "structure": {"cell": {"a": 9.271, "b": 5.524, "c": 7.607, "beta": 102.6}, "sites": [["Ca", "8f", 0.1486, 0.1372, 0.1471], ["Ni", "8f", 0.1367, 0.3598, 0.5054], ["Zn", "4e", 0, 0.6099, 0.25]], "relaxed_in": "r²SCAN", "starting_structure": "a calculated one from the Alexandria database"}, "values": {"sites": {"Ca": {"Vzz_1e21_V_per_m2": 3.17, "asymmetry": 0.59, "isotope": "43Ca", "quadrupole_coupling_size_MHz": 3.13, "highest_NQR_line_MHz": 0.646}, "Ni": {"Vzz_1e21_V_per_m2": -3.31, "asymmetry": 0.59, "isotope": "61Ni", "quadrupole_coupling_size_MHz": 13.0, "highest_NQR_line_MHz": 6.85}, "Zn": {"Vzz_1e21_V_per_m2": -5.37, "asymmetry": 0.4, "Vzz_axis": "at 21° to its shortest bond (to Ni)", "isotope": "67Zn", "quadrupole_coupling_size_MHz": 15.8, "highest_NQR_line_MHz": 4.61}}}, "ground_state": {"method": "r²SCAN", "program": "our DFT code", "energy_above_hull_meV_per_atom": 6, "magnetic_order": "none"}, "notes_on_the_results": {"notes": ["At Ca and Ni, a coarser mesh of k-points may change the gradient by up to a quarter, or by 0.04 × 10²¹ V/m² where it is small.", "The remaining notes are on the crystal's structure and ground state.", "The crystal lies 6 meV per atom above another structure of this formula, one from OQMD in space group Immm."]}, "run_times": {"this_property": ["Our DFT code, r²SCAN single point with electric field gradients, 2 runs (10 atoms): 42 s (1,008 k-points) and 72 s (2,250 k-points) on 16 vCPUs (Intel Xeon)."]}}